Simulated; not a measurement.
{"formula": "Rb2PbSnSb2", "space_group": "P3m1", "property": "refractive index and optical absorption", "method": {"name": "r²SCAN with spin–orbit coupling, by independent particles, with the shift that would give HSE06's gap without the coupling, and without excitons, local fields or phonons", "program": "dft", "known_error": "In our tests it missed 15 measured gaps of compounds of Tl, Pb or Bi by 0.4 eV on average, mostly too low, and eight refractive indices were 4% too high."}, "notes": ["Each transition is smeared by 0.1 eV, which limits how well an onset is placed.", "The remaining notes are on the crystal's structure and ground state.", "The ground state's two gaps alone don't show whether spin–orbit coupling has inverted the bands.", "Without spin–orbit coupling, the gap in r²SCAN+rVV10 of a compound of Pb, Bi or Po can be far wider than the real one, as it is in PbTe and Bi₂Te₃.", "With spin–orbit coupling a gap in r²SCAN+rVV10 is usually too narrow, unless the bands are inverted, so it needn't be nearer the real one than the gap without."], "caution": "Some of these results are doubtful; see the notes after them.", "values": {"refractive_index_at_long_wavelengths": 3.53, "electronic_permittivity": 12.4, "refractive_index_at_589_nm": 3.67, "refractive_index_at_589_nm_by_polarisation": {"across c": 3.99, "along c": 2.92}, "birefringence_at_long_wavelengths": 0.663, "birefringence_at_589_nm": 1.063, "abbe_number": null, "onset_of_direct_absorption_at_1_per_μm_eV": 0.5, "onset_above_band_gap_eV": 0.16, "onset_of_direct_absorption_at_10_per_μm_eV": 1.53, "direct_absorption_at_589_nm_per_μm": 26, "efficiency_of_an_ideal_solar_cell_0.5_μm_thick_by_direct_absorption_percent": 6.6}, "structure": {"cell": {"a": 4.487, "c": 13.391}, "sites": [["Rb", "1a", 0, 0, 0], ["Rb", "1b", "1/3", "2/3", 0.4993], ["Pb", "1c", "2/3", "1/3", 0.7028], ["Sn", "1c", "2/3", "1/3", 0.2067], ["Sb", "1a", 0, 0, 0.3102], ["Sb", "1b", "1/3", "2/3", 0.8119]], "relaxed_in": "r²SCAN+rVV10", "starting_structure": "a calculated one from the Open Quantum Materials Database"}, "ground_state": {"method": "r²SCAN+rVV10", "program": "dft", "energy_above_hull_meV_per_atom": 5, "magnetic_order": "none"}, "notes_on_the_results": {"notes": ["Every transition is moved up by 0.09 eV, which without the coupling would make the least direct gap 0.67 eV, as in HSE06. The coupling narrows r²SCAN's least direct gap by 0.28 eV, to 0.30 eV, which the shift makes 0.39 eV. It narrows r²SCAN's band gap by 0.20 eV, and the same change turns the 0.55 eV in HSE06 into 0.35 eV.", "Some polarisation reaches 1 per μm at 0.42 eV, and at 0.51 eV all of them do, a spread of 0.09 eV. By axis, it is first reached at 0.51 eV across c and 0.42 eV along c.", "Up to 7 eV, the mean ε₂, smoothed by 0.1 eV, has a peak of 16 at 3.3 eV.", "Light of 589 nm lies above the direct gap, so the index there is the real part of a complex one, which we haven't tested and which can change fast with the wavelength. The mean index doesn't rise from 656 nm to 486, where it is 3.86 and 3.53, so it has no Abbe number.", "Sunlight (AM1.5G) offers 67.9 mA/cm² above the band gap of 0.35 eV, of which a film 500 nm thick on a mirror, with no reflection at its front, absorbs 64.2. With only the radiative loss of a perfect absorber with that gap, a film's efficiency would be 6.6%.", "Without the coupling, by the same functional and shift, absorption would reach 1 per μm at 0.70 eV, which is 0.15 eV above its band gap of 0.55 eV; the spread between polarisations would be 0.11 eV; at 589 nm the absorption would be 31 per μm and the index 3.86; a film's efficiency would be 14.7%.", "The coupling could be strong enough here to have inverted the bands, which this crystal's symmetry wouldn't show. If it has, this isn't an ordinary insulator's spectrum."]}, "run_times": {"this_property": ["r²SCAN single point, 2 runs (6 atoms): 4 s (50 k-points) and 6 s (225 k-points) on 4 vCPUs (AMD EPYC).", "r²SCAN single point with band energies, 4 runs (6 atoms, 144 k-points): from 6 s (bands at 19 k-points) to 25 s (bands at 70 k-points) on 4 vCPUs, summing to 45 s.", "HSE06 single point with band energies (6 atoms, 72 k-points, bands at 3 k-points): 27 s on 16 vCPUs (AMD EPYC).", "r²SCAN+SOC single point with band energies (6 atoms, 72 k-points, with a search for the band edges over many further k-points): 6 s on 16 vCPUs (AMD EPYC).", "r²SCAN+SOC ground state and band symmetries (6 atoms, 72 k-points): 33 s on 16 vCPUs (Intel Xeon).", "r²SCAN+SOC single point with independent-particle optics (6 atoms, 225 k-points, 6,075-point k-mesh for the optics, 156 bands): 5.1 min on 16 vCPUs (Intel Xeon).", "r²SCAN single point with independent-particle optics (6 atoms, 225 k-points, 6,075-point k-mesh for the optics, 78 bands): 62 s on 16 vCPUs (Intel Xeon).", "r²SCAN single point with independent-particle optics (6 atoms, 192 k-points, 78 bands, k·p interpolation between the k-points): 50 s on 4 vCPUs (Intel Xeon).", "Together these used 2.0 vCPU-hours."]}}